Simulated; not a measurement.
{"formula": "BaYCuTe3", "space_group": "Cmcm", "property": "point defect", "of": {"defect": "La on Ba's site"}, "method": {"name": "DD-RSH-CAM supercell at one k-point, with the atoms held where r²SCAN+rVV10 left them after a search in PBEsol, and corrected for its size", "program": "VASP 6.6.1, with our DFT code for the band gap and the permittivities, and pydefect 0.10.1 for the correction", "known_error": "Seventeen donors' levels were 0.19 eV from measured ones on average, but the six deeper than 0.1 eV were 0.4 off and the worst 1.7."}, "notes": ["Charges from +1 to −1 were calculated, in a supercell of 48 atoms whose images lie 9.9 Å apart. There, at one mean-value k-point, away from Γ, VASP relaxed eleven defect structures with PBEsol, and then, with r²SCAN+rVV10, the best at each charge that the defect held. A relaxation stops, often at its first step in the second functional, once it is predicted to gain under 4 meV more in the first or 8 meV in the second, and that gain is counted. One that runs out of steps may have up to 50 meV left. The size correction (after Kumagai and Oba) uses a static permittivity of 13.5 to 17.6 by axis.", "Only the nearest neighbours are listed, so longer bonds may be left out.", "A shallow level's depth isn't the hybrid's own, since the model takes its mass and permittivity from the study in r²SCAN.", "The remaining notes are on the crystal's structure and ground state.", "r²SCAN+rVV10 puts Cu's and Ag's filled d levels too high, so such a compound's gap is typically 0.6 to 1.1 eV too narrow, and can close.", "With spin–orbit coupling a gap in r²SCAN+rVV10 is usually too narrow, so it needn't be nearer the real one than the gap without."], "caution": "Some of these results are doubtful; see the notes after them.", "values": {"host_band_gap_eV": 1.36, "stable_charges": [1, 0], "transition_levels": [{"charges": "+1/0", "above_valence_band_eV": 1.33, "below_conduction_band_eV": 0.03, "kind": "shallow donor"}]}, "structure": {"cell": {"a": 4.41, "b": 14.79, "c": 11.355}, "sites": [["Ba", "4c", 0, 0.2507, 0.25], ["Y", "4a", 0, 0, 0], ["Cu", "4c", 0, 0.5334, 0.25], ["Te", "4c", 0, 0.9306, 0.25], ["Te", "8f", 0, 0.3625, 0.5613]], "relaxed_in": "r²SCAN+rVV10", "starting_structure": "a measured one from the Crystallography Open Database"}, "ground_state": {"method": "r²SCAN+rVV10", "program": "our DFT code", "energy_above_hull_meV_per_atom": 0, "magnetic_order": "none"}, "notes_on_the_results": {"notes": ["VASP then ran DD-RSH-CAM on three of the defect's structures and on the perfect cell, with the atoms held. Those are the states that were stable in r²SCAN or might become so, with any other spin that lay lowest in PBEsol but that neither of the two could hold, and the hybrid hasn't tested any other charge. The valence-band top is the perfect cell's highest level, moved by r²SCAN's step from its k-point to the true top, and the gap of 1.4 eV is DD-RSH-CAM's by our DFT code. These values leave out spin–orbit coupling, which narrows the ground state's gap by 0.19 eV. DD-RSH-CAM's share of exact exchange falls from 100% at short range to 12% at long range, which is the inverse of the crystal's electronic permittivity, and is half way between at 0.4 Å. In our tests DD-RSH-CAM gives Cu₂O its measured gap, but makes those of CuCl, CuBr and CuI 0.5 to 0.8 eV too wide.", "As the Fermi level rises through the gap, the defect's charge goes from +1 to 0. (+1/0) is shallow: no deeper state of its electron was found, and a hydrogen-like model with a calculated band mass of 0.51 free-electron masses binds it by roughly 0.029 eV. No negative state was found to be stable in the gap (though the crossing (+1/−1) lies only 0.17 eV inside the conduction band).", "Counting from the valence-band top, the study from r²SCAN+rVV10's energies, in HSE06's gap of 1.2 eV, has (+1/0) shallow, about 0.029 eV from the conduction-band bottom by a hydrogen-like model.", "At a charge of +1, it has 8 Te at 3.34 to 3.89 Å and 3 Cu at 3.78 to 4.23 Å, where Ba had 8 Te at 3.46 to 3.90 Å and 3 Cu at 3.90 to 4.18 Å.", "Where La has a partly filled d or f shell, its levels are less sure, since its structures and spins come from semilocal functionals, and a hybrid too can misplace such a shell. At a charge of −1 the extra electrons spread widely from each of the search's usual starting structures that settled in PBEsol, whose conduction band lies too low. So four distorted starting structures were relaxed again at a k-point where that band lies 0.51 eV higher. None gave a settled structure with those electrons localised in the gap. A DX centre isn't ruled out."]}, "run_times": {"this_property": ["Our DFT code, r²SCAN DFPT permittivity and Born charges with their ground state (12 atoms, 80 k-points, 605-point k-mesh for the density and further k-points of its own for the field's response): 2.6 min on 16 vCPUs (AMD EPYC).", "Our DFT code, RPA@r²SCAN dielectric matrix at one q-point with its ground state (12 atoms, 3 k-points, 1,545 empty bands, 150 eV screening cutoff): 56 s on 16 vCPUs (AMD EPYC).", "Our DFT code, DD-RSH-CAM single point (12 atoms, 48 k-points): 2.6 min on 16 vCPUs (AMD EPYC).", "Our DFT code, DD-RSH-CAM's screened stand-in single point with band energies (12 atoms, 48 k-points, bands at 1 k-point): 4.0 min on 16 vCPUs (AMD EPYC).", "Our DFT code, r²SCAN single point, 2 runs (12 atoms): 10 s (24 k-points) and 18 s (120 k-points) on 4 vCPUs (AMD EPYC).", "Our DFT code, r²SCAN single point with band energies (12 atoms, 80 k-points, bands at 82 k-points): 15 s on 16 vCPUs (AMD EPYC).", "Our DFT code, r²SCAN single point with band energies (12 atoms, 80 k-points, bands at 17 k-points): 11 s on 4 vCPUs (AMD EPYC).", "Our DFT code, HSE06 single point with band energies (12 atoms, 48 k-points, bands at 1 k-point): 3.0 min on 16 vCPUs (AMD EPYC).", "Our DFT code, HSE06 single point (12 atoms, 48 k-points): 2.6 min on 16 vCPUs (AMD EPYC).", "Our DFT code, r²SCAN single point with band energies (12 atoms, 81 k-points, bands at 4 k-points): 20 s on 4 vCPUs (AMD EPYC).", "Our DFT code, r²SCAN DFPT Γ-point phonons, permittivity and Born charges with their ground state (12 atoms, 80 k-points, 605-point k-mesh for the density and further k-points of its own for the field's response): 2.7 min on 16 vCPUs (AMD EPYC).", "pydefect, finite-size charge corrections, 14 runs: 2 to 3 s each on 4 vCPUs (AMD EPYC), summing to 33 s.", "Its runs, timed or not, include those on the perfect crystal, and the semilocal search for the defect's structures."]}}